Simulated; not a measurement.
{"formula": "YRh4B4", "space_group": "P4_2/nmc", "property": "surface energy and work function", "of": {"face": "(1 0 1)", "termination": "B, with half a plane of Y at 0.09 Å and Rh at 0.54 Å beneath it as cut"}, "method": {"name": "r²SCAN on a slab", "program": "dft", "known_error": "In our r²SCAN tests, work functions were 0.2 eV too low on average and up to 0.7 (37 faces of 16 crystals), and five elements' mean surface energies within 21% of measurement; compounds' are untested."}, "notes": ["The surface stress is rough: in our test on one face of a metal, it went from 0.8 to 1.9 N/m with the mesh and the thickness.", "The cut isn't flat, but goes round some atoms.", "The cut breaks 24.8 Y–Rh (2.94 to 3.16 Å), 20.7 Rh–B (2.19 to 2.23 Å), 20.7 Y–B (3.02 to 3.13 Å) and 12.4 Rh–Rh (2.67 to 3.08 Å) bonds per nm², for the two new faces together.", "The slab is bare and stoichiometric. A learned potential (PET-OMat) chose its cut and starting positions, from which r²SCAN relaxed it. A reconstruction may have been missed, and no other thickness was tried.", "The remaining notes are on the crystal's structure and ground state.", "A real form can lie above another if it is made at high pressure or temperature. DFT can also misrank two forms, as r²SCAN puts rutile above anatase, and hcp Co above bcc."], "caution": "The crystal's structure or ground state is in some doubt; see the notes after the results.", "values": {"surface_energy_J_per_m2": 2.14, "work_function_eV": 3.73, "tensile_surface_stress_averaged_over_directions_N_per_m": 2.1, "outer_atoms_move_out_from_slab_middle_A": {"B": -0.36}}, "structure": {"origin_choice": 2, "cell": {"a": 5.309, "c": 7.416}, "sites": [["Y", "2a", 0.75, 0.25, 0.75], ["Rh", "8g", 0.25, 0.5016, 0.6047], ["B", "8g", 0.25, 0.0799, 0.9003]], "relaxed_in": "r²SCAN", "starting_structure": "a measured one from the Crystallography Open Database", "slab": {"atoms": 54, "thickness_A": 13.0, "surface_cell": {"a": 5.31, "b": 9.12, "gamma": 90.0}}}, "ground_state": {"method": "r²SCAN", "program": "dft", "energy_above_hull_meV_per_atom": 19, "magnetic_order": "none"}, "notes_on_the_results": {"notes": ["Another cut of this face gives 2.23 J/m².", "The remaining notes are on the crystal's structure and ground state.", "Another structure of this formula, one built by analogy with a form of YIr₄B₄, in space group P4_2/n, lies 13 meV per atom below the crystal."]}, "run_times": {"this_property": ["The learned potential PET-OMat, first guess at the structure, which DFT may not use (18 atoms): 10 s on 4 vCPUs (AMD EPYC).", "The learned potential PET-OMat, screening and relaxations of candidate slabs, 4 runs: from 86 s (at most 112 atoms, 1 face) to 4.5 min (at most 112 atoms, 12 faces) on 16 vCPUs (AMD EPYC), summing to 10 min.", "r²SCAN relaxation in a fixed cell, 6 runs (cell with vacuum): from 38 s (36 atoms, 35 k-points, 7 steps) to 74 s (72 atoms, 21 k-points, 6 steps) on 16 vCPUs (AMD EPYC), summing to 5.1 min.", "r²SCAN single point, 11 runs: from 13 s (18 atoms, 1,089 k-points) to 83 s (72 atoms, 44 k-points, cell with vacuum) on 16 vCPUs (AMD EPYC), summing to 8.3 min.", "Together these used 6.3 vCPU-hours.", "These runs were for 6 cuts of its faces together."]}}